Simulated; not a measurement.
{"formula": "MnNi3", "space_group": "R-3m", "property": "electric field gradients and quadrupole couplings", "method": {"name": "r²SCAN", "program": "dft", "known_error": "In our tests on 74 crystals, none a known magnet or with a U, 83 quadrupole couplings lay typically 10% from the measured ones, but small ones can be far off, and in four salts with nearly degenerate d orbitals Fe's Mössbauer splittings were mostly 1.6 to 3 times too large."}, "notes": ["The gradients are those of the magnetic state, whose order, uneven filling of the orbitals or slight distortion can give a site a gradient or an asymmetry that the structure's symmetry forbids.", "The remaining notes are on the crystal's structure and ground state.", "r²SCAN can give a metal moments that are too large, or that the real one lacks, and can choose the wrong order."], "caution": "Some of these results are doubtful; see the notes after them.", "structure": {"cell": {"a": 5.021, "c": 18.431}, "sites": [["Mn", "3a", 0, 0, 0], ["Mn", "6c", 0, 0, 0.2205], ["Ni", "9e", 0.5, 0, 0], ["Ni", "18h", 0.1624, 0.8376, 0.5561]], "relaxed_in": "r²SCAN", "starting_structure": "a calculated one from the Alexandria database"}, "values": {"sites": null}, "ground_state": {"method": "r²SCAN", "program": "dft", "energy_above_hull_meV_per_atom": 24, "magnetic_order": "ferromagnetic"}, "notes_on_the_results": {"notes": ["The gradients are for atoms at rest. Vzz is the tensor's principal value of largest size, in 10²¹ V/m², and η its asymmetry. C_Q is the size of eQVzz/h, for ⁵⁵Mn, which has spin 5/2 and Q = +330 mb (Stone, IAEA, INDC(NDS)-0833, 2021). A site's number counts its element's sites in the structure's order. None is given as a value, since a gradient at Mn didn't settle.", "The gradient at Mn1 didn't settle, since its Vzz of about +0.13 changes by 0.09 on a coarser mesh of k-points.", "The gradient at Mn2 didn't settle, since its Vzz of about −0.03 changes by 0.06 on a coarser mesh of k-points.", "Vzz at other sites: Ni1 −0.87, Ni2 −0.98.", "At another element's site that isn't called unsure, a coarser mesh of k-points may change the gradient by up to a quarter, or by 0.04 × 10²¹ V/m² where it is small.", "The remaining notes are on the crystal's structure and ground state.", "The crystal lies 24 meV per atom above another structure of this formula, a measured one (COD 1523338) in space group Pm-3m."]}, "run_times": {"this_property": ["r²SCAN single point with electric field gradients, 2 runs (12 atoms, spin-polarised): 39 s (1,600 k-points) and 45 s (700 k-points) on 16 vCPUs (AMD EPYC)."]}}